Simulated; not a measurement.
{"formula": "La3Cu6Ga5", "space_group": "Immm", "property": "plasma frequency and Fermi velocity", "method": {"name": "r²SCAN", "program": "The DFT code and BoltzTraP2 26.3.1", "known_error": "In our tests on 28 metals, its plasma frequencies missed the measured ones by 13% in the median and were mostly too high, most of all in the magnets Fe and FeSn, at 1.7 and 2.6 times the measured."}, "notes": ["BoltzTraP2 interpolated the bands from 7244 irreducible k-points. The sums over the Fermi surface are at 300 K, without spin–orbit coupling. The plasma frequency is Drude's, unscreened. All electrons are taken to have one mean free path λ, which isn't calculated. Correlations that make electrons heavier are left out."], "structure": {"cell": {"a": 4.395, "b": 8.789, "c": 13.138}, "sites": [["La", "2a", 0, 0, 0], ["La", "4i", 0, 0, 0.3035], ["Cu", "4h", 0, 0.1914, 0.5], ["Cu", "8l", 0, 0.2807, 0.1284], ["Ga", "2d", 0.5, 0, 0.5], ["Ga", "8l", 0, 0.3522, 0.3408]], "relaxed_in": "r²SCAN", "starting_structure": "a calculated one from the Alexandria database"}, "values": {"plasma_frequency_eV": 3.3, "rms_fermi_velocity_1e5_m_per_s": 3.45, "resistivity_times_mean_free_path_1e-16_ohm_m2": 18.9, "lowest_plasma_frequency_eV": 2.92, "highest_plasma_frequency_eV": 3.68, "resistivity_times_mean_free_path_along_best_axis_1e-16_ohm_m2": 15.2, "resistivity_times_mean_free_path_along_worst_axis_1e-16_ohm_m2": 25.2}, "ground_state": {"method": "r²SCAN", "program": "dft", "energy_above_hull_meV_per_atom": 66, "magnetic_order": "none"}, "notes_on_the_results": {"notes": ["The plasma frequency is 3.68 eV along a, 3.26 along c and 2.92 along b, with a root mean square of 3.30. On their own k-mesh, these sums have 0.64 states per eV and atom at the Fermi level.", "The resistivity times λ is 15.2 × 10⁻¹⁶ Ω m² along a, 18.9 along c and 25.2 along b, with a harmonic mean of 18.9."]}, "run_times": {"this_property": ["r²SCAN single point with band energies, 20 runs (14 atoms, 189 k-points): from 8 s (bands at 60 k-points) to 1.8 min (bands at 906 k-points) on 16 vCPUs, summing to 20 min.", "BoltzTraP2, band interpolation and Boltzmann transport, 5 runs (14 atoms, 7 bands): from 3 s (60 irreducible k-points) to 33 s (2,493 irreducible k-points) on 4 vCPUs (AMD EPYC), summing to 49 s.", "BoltzTraP2, band interpolation and Boltzmann transport (14 atoms, 7 bands, 7,244 irreducible k-points): 3.1 min on 32 vCPUs (AMD EPYC).", "Together these used 7.0 vCPU-hours."]}}